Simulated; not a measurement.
{"material": "amorphous Ti₀.₉Y₀.₁O₁.₉₅ on Si", "family": "amorphous insulators on silicon, germanium and other cubic channels", "design": {"channel": "Si", "host": "Ti", "guest": "Y", "share": 0.1, "nitrogen": 0}, "what": "one periodic stack of amorphous Ti₀.₉Y₀.₁O₁.₉₅ and Si(001), with two interfaces", "formula": "Ti35Y4O92Si88", "method": "A stack is periodic, with two abrupt interfaces on Si(001), and has no native oxide, interlayer, hydrogen or fixed charge. The insulator has just enough extra anions to take the electrons of the faces' cut bonds. The insulator was melted and quenched between the faces by the learned potential PET-MAD, with every mass set to 25 u, under restraints that keep the channel whole, its back bonds free of anions, the anions apart and the film unpolarised. Then r²SCAN relaxed it for up to about eight steps at one k-point, with the channel's inner planes held, and lined up the two sides by the potentials at their atoms. The insulator's edges are medians over 6 cells of the glass alone, which PET-MAD quenched and r²SCAN relaxed. They are from PBE0 with 1/ε∞ of exact exchange, in one snapshot of PET-MAD's zero-point and 300 K vibrations. The channel's edges are HSE06's at r²SCAN's lattice, with the valence edge raised as spin–orbit coupling raises r²SCAN's. The code is our DFT code, but for the channel's lattice and spin–orbit shift and the glass's ε∞, which are VASP's.", "check_against_measurements": {"summary": "This method failed its check, against internal photoemission from one group on 12 channels and photoemission from seven groups on silicon. Between channels, a change in the insulator's conduction edge over the channel's valence edge was 0.68 eV off (root mean square), where 0.5 was allowed and predicting no change gives 0.70. A change of insulator was 0.69 eV off for electrons, against 0.64, and 0.87 for holes, against 0.92. Without silica, both were about twice as far off as predicting no change. Against internal photoemission, the conduction edges of insulators other than silica lay 0.5 eV too low on silicon, on average, and 0.5 eV too high on germanium. Barriers for holes were 0.7 eV too high on average, and Al₂O₃'s and HfO₂'s on silicon 0.9 to 2.3 eV too high. Nine of the alloy channels weren't compared, SiGe among them. The channel's gap, which the barrier for electrons subtracts, is unchecked, as are the density, the permittivity and the bonds.", "properties": {}}, "caveats": ["The potential feels no long-range field, and it sets where the ions near the interface end up, and so the interface's dipole. Melting eight pairs again in r²SCAN moved their mean barriers by up to 0.7 eV, and the standard errors leave that out.", "A stack has a gap if r²SCAN gives it over 0.3 eV at its one k-point. The others are averaged in, and the mean is unsound if they are the majority.", "By our own rule, a cell is partly crystallised if its cations' strongest Bragg peak is over half a perfect crystal's. Glassy ones have 0.15 to 0.4 of it, and some lie between.", "The hybrid's gaps of these glasses can miss those of real films by about 2 eV either way. Silica's is 9.9 eV against a measured 8.9 (Afanas'ev and Stesmans, 2000)."], "against_photoemission": "This very pair wasn't compared. In the check's TiO₂ on Si, the barrier for holes is 1.13 eV above one group's measured value. This design may miss by another amount.", "this_stack": {"electron_barrier_ev": -0.051, "hole_barrier_ev": 3.593, "r2scan_gap_at_one_k_point_ev": 0.225}, "mean_of_all_stacks": {"electron_barrier_ev": 0.169, "hole_barrier_ev": 3.373, "percent_with_a_gap": 70.0}, "partly_crystallised": false, "strongest_bragg_peak_of_the_cations": 0.217, "mean_atom_of_the_channel_faces": {"bonds_to_insulator_anions": 2.0, "bonds_to_insulator_cations": 0.062, "bonds_along_the_face": 0.0, "share_with_under_four_bonds": 0.0}, "largest_force_left_ev_angstrom": 0.32, "quench_ps": 14.4, "structure_from_learned_potential": {"lattice_angstrom": [[10.88, 0.0, 0.0], [0.0, 10.88, 0.0], [0.0, 0.0, 30.411]], "sites_fractional": [["Si", 0.0144, 0.0215, 0.4501], ["Si", 0.2311, 0.2245, 0.4502], ["Si", 0.0159, 0.5251, 0.4469], ["Si", 0.2174, 0.7389, 0.4486], ["Si", 0.5042, 0.005, 0.434], ["Si", 0.715, 0.2129, 0.4524], ["Si", 0.5183, 0.527, 0.4477], ["Si", 0.7421, 0.7184, 0.4507], ["Si", 0.1254, 0.3737, 0.4062], ["Si", 0.3655, 0.1291, 0.3984], ["Si", 0.1148, 0.8782, 0.4028], ["Si", 0.3717, 0.6331, 0.405], ["Si", 0.6208, 0.3704, 0.4072], ["Si", 0.8689, 0.1242, 0.4054], ["Si", 0.6363, 0.8645, 0.4019], ["Si", 0.8732, 0.6208, 0.4005], ["Si", 0.9969, 0.2516, 0.3602], ["Si", 0.2449, 0.9956, 0.3569], ["Si", 0.9964, 0.7499, 0.3574], ["Si", 0.2505, 0.4996, 0.36], ["Si", 0.4993, 0.2529, 0.3579], ["Si", 0.7523, 0.9986, 0.358], ["Si", 0.4994, 0.7499, 0.3581], ["Si", 0.7467, 0.4924, 0.3589], ["Si", 0.125, 0.125, 0.313], ["Si", 0.375, 0.375, 0.313], ["Si", 0.125, 0.625, 0.313], ["Si", 0.375, 0.875, 0.313], ["Si", 0.625, 0.125, 0.313], ["Si", 0.875, 0.375, 0.313], ["Si", 0.625, 0.625, 0.313], ["Si", 0.875, 0.875, 0.313], ["Si", 0.0, 0.0, 0.2683], ["Si", 0.25, 0.25, 0.2683], ["Si", 0.0, 0.5, 0.2683], ["Si", 0.25, 0.75, 0.2683], ["Si", 0.5, 0.0, 0.2683], ["Si", 0.75, 0.25, 0.2683], ["Si", 0.5, 0.5, 0.2683], ["Si", 0.75, 0.75, 0.2683], ["Si", 0.125, 0.375, 0.2236], ["Si", 0.375, 0.125, 0.2236], ["Si", 0.125, 0.875, 0.2236], ["Si", 0.375, 0.625, 0.2236], ["Si", 0.625, 0.375, 0.2236], ["Si", 0.875, 0.125, 0.2236], ["Si", 0.625, 0.875, 0.2236], ["Si", 0.875, 0.625, 0.2236], ["Si", 0.0, 0.25, 0.1789], ["Si", 0.25, 0.0, 0.1789], ["Si", 0.0, 0.75, 0.1789], ["Si", 0.25, 0.5, 0.1789], ["Si", 0.5, 0.25, 0.1789], ["Si", 0.75, 0.0, 0.1789], ["Si", 0.5, 0.75, 0.1789], ["Si", 0.75, 0.5, 0.1789], ["Si", 0.125, 0.125, 0.1342], ["Si", 0.375, 0.375, 0.1342], ["Si", 0.125, 0.625, 0.1342], ["Si", 0.375, 0.875, 0.1342], ["Si", 0.625, 0.125, 0.1342], ["Si", 0.875, 0.375, 0.1342], ["Si", 0.625, 0.625, 0.1342], ["Si", 0.875, 0.875, 0.1342], ["Si", 0.0007, 0.9977, 0.0894], ["Si", 0.2485, 0.2519, 0.0915], ["Si", 0.9943, 0.504, 0.0883], ["Si", 0.2477, 0.7522, 0.0882], ["Si", 0.4966, 0.0033, 0.0884], ["Si", 0.744, 0.2546, 0.0875], ["Si", 0.5016, 0.4961, 0.0892], ["Si", 0.7491, 0.7505, 0.0887], ["Si", 0.1196, 0.3718, 0.0481], ["Si", 0.3715, 0.1339, 0.045], ["Si", 0.1234, 0.8751, 0.0413], ["Si", 0.3735, 0.6208, 0.047], ["Si", 0.6173, 0.3745, 0.0384], ["Si", 0.8697, 0.1224, 0.0471], ["Si", 0.6177, 0.8731, 0.045], ["Si", 0.8705, 0.6268, 0.0408], ["Si", 0.013, 0.2276, 0.0042], ["Si", 0.2267, 0.0323, 0.0017], ["Si", 0.9716, 0.777, 0.9958], ["Si", 0.2563, 0.4834, 0.005], ["Si", 0.4598, 0.2746, 0.9929], ["Si", 0.7604, 0.9829, 0.0027], ["Si", 0.5098, 0.7279, 0.0015], ["Si", 0.7197, 0.527, 0.9958], ["O", 0.9909, 0.4223, 0.8885], ["O", 0.951, 0.4886, 0.4929], ["O", 0.8822, 0.4844, 0.7326], ["O", 0.5842, 0.1533, 0.5553], ["O", 0.7607, 0.2407, 0.502], ["O", 0.915, 0.2901, 0.6807], ["Ti", 0.7911, 0.3562, 0.7162], ["O", 0.6666, 0.2756, 0.6148], ["O", 0.2547, 0.1766, 0.7851], ["O", 0.6155, 0.6314, 0.9835], ["Ti", 0.054, 0.9491, 0.7148], ["O", 0.17, 0.0774, 0.5919], ["O", 0.7442, 0.8719, 0.6185], ["O", 0.9528, 0.7959, 0.602], ["O", 0.7304, 0.7395, 0.6939], ["O", 0.0037, 0.7484, 0.945], ["O", 0.2419, 0.8017, 0.4967], ["O", 0.6057, 0.0648, 0.6507], ["O", 0.3771, 0.0172, 0.6519], ["Ti", 0.2661, 0.9731, 0.8], ["O", 0.827, 0.0906, 0.5874], ["O", 0.3032, 0.4625, 0.5765], ["O", 0.1238, 0.1216, 0.4582], ["O", 0.4169, 0.7068, 0.5525], ["Ti", 0.3542, 0.8785, 0.9192], ["O", 0.1728, 0.3982, 0.8197], ["O", 0.4797, 0.1561, 0.7264], ["Ti", 0.6906, 0.5333, 0.801], ["O", 0.1811, 0.5376, 0.9645], ["Ti", 0.4134, 0.6565, 0.8395], ["O", 0.1212, 0.8588, 0.6675], ["Ti", 0.8906, 0.7771, 0.8008], ["O", 0.4626, 0.8487, 0.7134], ["O", 0.9452, 0.2822, 0.9609], ["Ti", 0.398, 0.1821, 0.8908], ["O", 0.797, 0.4691, 0.8405], ["O", 0.3876, 0.2371, 0.6071], ["O", 0.9863, 0.0494, 0.76], ["O", 0.8775, 0.9991, 0.687], ["O", 0.4788, 0.222, 0.9426], ["Ti", 0.8105, 0.0408, 0.7447], ["O", 0.1517, 0.0441, 0.8392], ["O", 0.8653, 0.8817, 0.9913], ["O", 0.4213, 0.9858, 0.564], ["O", 0.9723, 0.7948, 0.7422], ["O", 0.9646, 0.976, 0.4962], ["Ti", 0.826, 0.7261, 0.6441], ["O", 0.0396, 0.3271, 0.5546], ["Ti", 0.2781, 0.4715, 0.6379], ["Ti", 0.5493, 0.0167, 0.5202], ["Ti", 0.0815, 0.2634, 0.6846], ["O", 0.4092, 0.4507, 0.6734], ["O", 0.1618, 0.3456, 0.6401], ["Ti", 0.3238, 0.8413, 0.5466], ["O", 0.3198, 0.819, 0.8097], ["O", 0.5563, 0.5707, 0.8297], ["Ti", 0.5209, 0.4622, 0.7191], ["O", 0.9763, 0.655, 0.6682], ["Ti", 0.7458, 0.2278, 0.5641], ["O", 0.7103, 0.0367, 0.9563], ["Ti", 0.2111, 0.9874, 0.6358], ["Ti", 0.9911, 0.6187, 0.7289], ["Ti", 0.9609, 0.4626, 0.5522], ["Ti", 0.6847, 0.4454, 0.6159], ["O", 0.7729, 0.4718, 0.9498], ["O", 0.3562, 0.3826, 0.9841], ["O", 0.7476, 0.6859, 0.7784], ["Ti", 0.8586, 0.3576, 0.9182], ["O", 0.4562, 0.4855, 0.4942], ["Y", 0.2207, 0.2574, 0.5638], ["O", 0.2873, 0.2583, 0.4971], ["Ti", 0.4786, 0.1123, 0.6068], ["Ti", 0.5071, 0.0122, 0.6998], ["Ti", 0.0549, 0.771, 0.8881], ["Y", 0.8586, 0.8828, 0.5438], ["Ti", 0.4322, 0.5402, 0.5498], ["O", 0.4317, 0.7892, 0.9623], ["O", 0.2401, 0.2511, 0.8875], ["O", 0.6014, 0.1063, 0.4616], ["O", 0.6597, 0.9586, 0.7283], ["O", 0.1005, 0.6221, 0.8711], ["O", 0.8165, 0.7495, 0.4941], ["O", 0.3006, 0.0014, 0.9571], ["O", 0.6499, 0.4107, 0.7603], ["O", 0.1232, 0.6256, 0.4586], ["O", 0.8256, 0.9411, 0.7988], ["O", 0.7714, 0.1971, 0.7446], ["Ti", 0.9744, 0.0242, 0.8284], ["O", 0.8806, 0.7057, 0.8611], ["O", 0.2163, 0.8311, 0.592], ["O", 0.6277, 0.6235, 0.4608], ["O", 0.1226, 0.0905, 0.6809], ["O", 0.2295, 0.6238, 0.6485], ["O", 0.519, 0.6224, 0.7313], ["O", 0.64, 0.01, 0.8608], ["O", 0.7716, 0.596, 0.6171], ["O", 0.4299, 0.027, 0.7935], ["O", 0.9783, 0.6126, 0.7936], ["O", 0.3532, 0.5672, 0.8802], ["Y", 0.1974, 0.4627, 0.9005], ["O", 0.566, 0.8166, 0.7952], ["Ti", 0.9447, 0.5537, 0.8482], ["O", 0.8053, 0.3979, 0.571], ["Ti", 0.5154, 0.922, 0.8362], ["O", 0.3221, 0.5916, 0.7886], ["O", 0.8997, 0.0123, 0.8823], ["O", 0.99, 0.2008, 0.8315], ["O", 0.7624, 0.237, 0.8955], ["O", 0.6667, 0.921, 0.5299], ["Ti", 0.1493, 0.225, 0.8334], ["Ti", 0.6183, 0.7775, 0.7372], ["Ti", 0.7505, 0.072, 0.8992], ["O", 0.0547, 0.5824, 0.5818], ["O", 0.2033, 0.924, 0.7465], ["O", 0.3963, 0.3765, 0.758], ["O", 0.1534, 0.5845, 0.7326], ["O", 0.4419, 0.9449, 0.4781], ["O", 0.5549, 0.4982, 0.5856], ["O", 0.6654, 0.4282, 0.6797], ["Ti", 0.7695, 0.0186, 0.6391], ["O", 0.4621, 0.2386, 0.8397], ["O", 0.1175, 0.1295, 0.9877], ["Y", 0.3035, 0.7368, 0.7386], ["O", 0.2082, 0.828, 0.901], ["Ti", 0.0913, 0.7082, 0.6194], ["O", 0.144, 0.3425, 0.7301], ["Ti", 0.4168, 0.2093, 0.7809], ["Ti", 0.2365, 0.4516, 0.7683], ["O", 0.0295, 0.8551, 0.8305], ["O", 0.4666, 0.7983, 0.8758], ["O", 0.3921, 0.0173, 0.8786]]}, "structure_after_r2scan": {"lattice_angstrom": [[10.88, 0.0, 0.0], [0.0, 10.88, 0.0], [0.0, 0.0, 30.411]], "sites_fractional": [["Si", 0.0205, 0.0208, 0.4487], ["Si", 0.2353, 0.2234, 0.4501], ["Si", 0.0196, 0.5238, 0.4464], ["Si", 0.2218, 0.7329, 0.4419], ["Si", 0.509, 0.0062, 0.4372], ["Si", 0.7192, 0.2128, 0.4507], ["Si", 0.5249, 0.5224, 0.4459], ["Si", 0.7416, 0.7203, 0.4495], ["Si", 0.1268, 0.3706, 0.4068], ["Si", 0.3691, 0.1258, 0.3998], ["Si", 0.117, 0.878, 0.4009], ["Si", 0.3766, 0.626, 0.403], ["Si", 0.6244, 0.3674, 0.4058], ["Si", 0.8721, 0.1224, 0.4052], ["Si", 0.6352, 0.8659, 0.403], ["Si", 0.8747, 0.6205, 0.4012], ["Si", 0.9979, 0.2512, 0.3598], ["Si", 0.2474, 0.9969, 0.3564], ["Si", 0.9963, 0.7492, 0.3568], ["Si", 0.2493, 0.4968, 0.3593], ["Si", 0.4994, 0.2505, 0.3576], ["Si", 0.7519, 0.9986, 0.3581], ["Si", 0.5009, 0.7504, 0.3578], ["Si", 0.7486, 0.4935, 0.3583], ["Si", 0.125, 0.125, 0.313], ["Si", 0.375, 0.375, 0.313], ["Si", 0.125, 0.625, 0.313], ["Si", 0.375, 0.875, 0.313], ["Si", 0.625, 0.125, 0.313], ["Si", 0.875, 0.375, 0.313], ["Si", 0.625, 0.625, 0.313], ["Si", 0.875, 0.875, 0.313], ["Si", 0.0, 0.0, 0.2683], ["Si", 0.25, 0.25, 0.2683], ["Si", 0.0, 0.5, 0.2683], ["Si", 0.25, 0.75, 0.2683], ["Si", 0.5, 0.0, 0.2683], ["Si", 0.75, 0.25, 0.2683], ["Si", 0.5, 0.5, 0.2683], ["Si", 0.75, 0.75, 0.2683], ["Si", 0.125, 0.375, 0.2236], ["Si", 0.375, 0.125, 0.2236], ["Si", 0.125, 0.875, 0.2236], ["Si", 0.375, 0.625, 0.2236], ["Si", 0.625, 0.375, 0.2236], ["Si", 0.875, 0.125, 0.2236], ["Si", 0.625, 0.875, 0.2236], ["Si", 0.875, 0.625, 0.2236], ["Si", 0.0, 0.25, 0.1789], ["Si", 0.25, 0.0, 0.1789], ["Si", 0.0, 0.75, 0.1789], ["Si", 0.25, 0.5, 0.1789], ["Si", 0.5, 0.25, 0.1789], ["Si", 0.75, 0.0, 0.1789], ["Si", 0.5, 0.75, 0.1789], ["Si", 0.75, 0.5, 0.1789], ["Si", 0.125, 0.125, 0.1342], ["Si", 0.375, 0.375, 0.1342], ["Si", 0.125, 0.625, 0.1342], ["Si", 0.375, 0.875, 0.1342], ["Si", 0.625, 0.125, 0.1342], ["Si", 0.875, 0.375, 0.1342], ["Si", 0.625, 0.625, 0.1342], ["Si", 0.875, 0.875, 0.1342], ["Si", 0.0013, 0.9981, 0.09], ["Si", 0.2503, 0.2513, 0.0916], ["Si", 0.9957, 0.5039, 0.0887], ["Si", 0.2494, 0.7517, 0.0888], ["Si", 0.4991, 0.0027, 0.0884], ["Si", 0.7457, 0.2537, 0.0878], ["Si", 0.5021, 0.4973, 0.0894], ["Si", 0.7514, 0.751, 0.0883], ["Si", 0.1233, 0.3741, 0.0486], ["Si", 0.3772, 0.1363, 0.045], ["Si", 0.1275, 0.8779, 0.0427], ["Si", 0.3771, 0.6247, 0.0467], ["Si", 0.6225, 0.3776, 0.0392], ["Si", 0.8736, 0.1243, 0.0469], ["Si", 0.6232, 0.877, 0.0438], ["Si", 0.8775, 0.6296, 0.0403], ["Si", 0.0206, 0.2283, 0.0056], ["Si", 0.2314, 0.034, 0.0035], ["Si", 0.9809, 0.7816, 0.9965], ["Si", 0.2603, 0.486, 0.0061], ["Si", 0.4656, 0.2817, 0.9951], ["Si", 0.7697, 0.9845, 0.0018], ["Si", 0.5178, 0.7289, 0.0018], ["Si", 0.7269, 0.5292, 0.9971], ["O", 0.0077, 0.4346, 0.8897], ["O", 0.9626, 0.4971, 0.4953], ["O", 0.9147, 0.5084, 0.7288], ["O", 0.593, 0.177, 0.5551], ["O", 0.7716, 0.2472, 0.4998], ["O", 0.939, 0.3223, 0.6742], ["Ti", 0.825, 0.379, 0.7153], ["O", 0.674, 0.299, 0.6129], ["O", 0.2832, 0.1988, 0.7813], ["O", 0.6219, 0.6313, 0.9837], ["Ti", 0.1146, 0.006, 0.7035], ["O", 0.2215, 0.1068, 0.5928], ["O", 0.7795, 0.8881, 0.6198], ["O", 0.9867, 0.8192, 0.6002], ["O", 0.7707, 0.7483, 0.6928], ["O", 0.0285, 0.7596, 0.9463], ["O", 0.255, 0.7984, 0.4887], ["O", 0.6648, 0.099, 0.6546], ["O", 0.4388, 0.0572, 0.6495], ["Ti", 0.2924, 0.9884, 0.796], ["O", 0.8477, 0.1164, 0.585], ["O", 0.3377, 0.4961, 0.5738], ["O", 0.1298, 0.1196, 0.4595], ["O", 0.4563, 0.72, 0.5389], ["Ti", 0.3753, 0.8913, 0.9202], ["O", 0.2059, 0.414, 0.8205], ["O", 0.5256, 0.1708, 0.7296], ["Ti", 0.7135, 0.5557, 0.8006], ["O", 0.1871, 0.5425, 0.9653], ["Ti", 0.4361, 0.6687, 0.8433], ["O", 0.1835, 0.9132, 0.6566], ["Ti", 0.928, 0.7915, 0.7995], ["O", 0.5098, 0.8703, 0.7098], ["O", 0.9572, 0.2851, 0.9612], ["Ti", 0.4257, 0.1991, 0.891], ["O", 0.8201, 0.4878, 0.8378], ["O", 0.4185, 0.2892, 0.6113], ["O", 0.034, 0.0577, 0.7576], ["O", 0.9325, 0.0203, 0.6831], ["O", 0.4967, 0.234, 0.9445], ["Ti", 0.8639, 0.0575, 0.7421], ["O", 0.1861, 0.0589, 0.8376], ["O", 0.8705, 0.8806, 0.9887], ["O", 0.4316, 0.9831, 0.5664], ["O", 0.998, 0.8016, 0.7437], ["O", 0.9695, 0.9731, 0.4947], ["Ti", 0.8686, 0.7428, 0.6446], ["O", 0.0707, 0.3512, 0.5573], ["Ti", 0.3165, 0.5074, 0.6357], ["Ti", 0.5563, 0.0294, 0.5262], ["Ti", 0.1071, 0.3126, 0.6828], ["O", 0.4453, 0.4871, 0.6726], ["O", 0.1931, 0.3917, 0.6394], ["Ti", 0.3552, 0.8477, 0.5316], ["O", 0.3516, 0.839, 0.808], ["O", 0.5813, 0.5904, 0.8314], ["Ti", 0.553, 0.4847, 0.7193], ["O", 0.0227, 0.6861, 0.6672], ["Ti", 0.7628, 0.2456, 0.5604], ["O", 0.7278, 0.0444, 0.9546], ["Ti", 0.2971, 0.9872, 0.6163], ["Ti", 0.0317, 0.6399, 0.7287], ["Ti", 0.9855, 0.4818, 0.5541], ["Ti", 0.7195, 0.4709, 0.6159], ["O", 0.7838, 0.4762, 0.9508], ["O", 0.3587, 0.3853, 0.9838], ["O", 0.7766, 0.7062, 0.7793], ["Ti", 0.8759, 0.3673, 0.9196], ["O", 0.4761, 0.4746, 0.4943], ["Y", 0.2555, 0.2891, 0.5641], ["O", 0.2958, 0.2606, 0.4964], ["Ti", 0.5347, 0.1862, 0.6143], ["Ti", 0.5556, 0.034, 0.6981], ["Ti", 0.0792, 0.7794, 0.8894], ["Y", 0.8691, 0.8799, 0.5421], ["Ti", 0.4714, 0.5564, 0.5459], ["O", 0.4457, 0.7897, 0.9607], ["O", 0.2666, 0.2617, 0.8867], ["O", 0.6058, 0.1082, 0.4639], ["O", 0.7118, 0.9716, 0.7258], ["O", 0.1257, 0.6302, 0.8722], ["O", 0.8097, 0.7512, 0.4946], ["O", 0.3056, 0.9982, 0.9593], ["O", 0.6819, 0.4308, 0.759], ["O", 0.1273, 0.6245, 0.4565], ["O", 0.8657, 0.9608, 0.7975], ["O", 0.8238, 0.2147, 0.7422], ["Ti", 0.0064, 0.0382, 0.8284], ["O", 0.91, 0.7168, 0.8613], ["O", 0.2495, 0.8392, 0.58], ["O", 0.6294, 0.6229, 0.4601], ["O", 0.1619, 0.1524, 0.6855], ["O", 0.2689, 0.6601, 0.6466], ["O", 0.5538, 0.6435, 0.7335], ["O", 0.6689, 0.0226, 0.8596], ["O", 0.8244, 0.6074, 0.6149], ["O", 0.4533, 0.0485, 0.7966], ["O", 0.0115, 0.6211, 0.7933], ["O", 0.377, 0.5756, 0.8831], ["Y", 0.2181, 0.4702, 0.9023], ["O", 0.5994, 0.8452, 0.7927], ["Ti", 0.9704, 0.5656, 0.848], ["O", 0.8305, 0.4044, 0.5713], ["Ti", 0.5409, 0.9377, 0.8361], ["O", 0.3531, 0.6112, 0.791], ["O", 0.9293, 0.0296, 0.8819], ["O", 0.0224, 0.2143, 0.8286], ["O", 0.7823, 0.2485, 0.8937], ["O", 0.6801, 0.9426, 0.5358], ["Ti", 0.1822, 0.239, 0.831], ["Ti", 0.6612, 0.8009, 0.7366], ["Ti", 0.777, 0.0838, 0.8989], ["O", 0.0881, 0.6044, 0.5799], ["O", 0.248, 0.9421, 0.7401], ["O", 0.4248, 0.3977, 0.7559], ["O", 0.1967, 0.615, 0.7324], ["O", 0.4501, 0.9484, 0.4835], ["O", 0.5937, 0.5318, 0.5856], ["O", 0.6967, 0.4498, 0.6783], ["Ti", 0.8152, 0.0363, 0.6376], ["O", 0.4882, 0.2581, 0.839], ["O", 0.1233, 0.1301, 0.9878], ["Y", 0.3519, 0.7555, 0.7376], ["O", 0.236, 0.8347, 0.8976], ["Ti", 0.1293, 0.7339, 0.6139], ["O", 0.1589, 0.3831, 0.7315], ["Ti", 0.4472, 0.2283, 0.7808], ["Ti", 0.2676, 0.4746, 0.7694], ["O", 0.0605, 0.8676, 0.8315], ["O", 0.4931, 0.8129, 0.875], ["O", 0.4249, 0.0345, 0.8836]]}, "definitions": "The barrier for holes is the channel's valence edge less the insulator's, and that for electrons is the insulator's conduction edge less the channel's. By our own rule, the glass's valence edge passes over one filled level for every 20 anions, which in oxides usually puts it 0.2 to 0.7 eV under the highest, and with nitrogen can put it further. Its conduction edge passes over up to as many empty levels that are spread over fewer than ten atoms.", "run_times": ["r²SCAN and HSE06 on the channel's crystal in our DFT code (8 atoms): 26 s on 16 vCPUs (Intel Xeon).", "melt, quench and vibrations of the glass with PET-MAD, 6 runs (106 atoms): 1,101 to 1,842 s each on 4 vCPUs (AMD EPYC, Intel Xeon).", "r²SCAN relaxation of the glass in our DFT code, 6 runs (106 atoms): 194 to 820 s each on 16 vCPUs (Intel Xeon).", "levels of the glass in our DFT code, once with HSE06 and twice with dielectric-dependent PBE0, 6 runs (106 atoms): 251 to 844 s each on 16 vCPUs (AMD EPYC, Intel Xeon).", "melt and quench of the insulator on the channel with PET-MAD, 10 runs (219 atoms): 525 to 1,972 s each on 16 vCPUs (AMD EPYC, Intel Xeon).", "r²SCAN relaxation of the stack in our DFT code, 10 runs (219 atoms): 148 to 426 s each on 16 vCPUs (AMD EPYC, Intel Xeon)."]}